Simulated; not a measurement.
{"formula": "Rb2VOF5", "space_group": "I4mm", "property": "spin–orbit splittings at the band edges", "method": {"name": "r²SCAN with spin–orbit coupling", "program": "dft", "known_error": "In our tests on 11 semiconductors with no atom heavier than tellurium, r²SCAN's split-off energies were typically 5% under the measured ones (in Carrier and Wei, arXiv:cond-mat/0403409), while its gaps are usually too narrow, and its spin splittings have had only one test against measurement (Sakano et al., arXiv:1205.3005)."}, "notes": ["The bands, and so the gap, were made self-consistent with spin–orbit coupling, with no atom moved.", "Coordinates of k are in the reciprocal axes of the conventional cell.", "The remaining notes are on the crystal's structure and ground state.", "In a chromate or an alkali metal's vanadate, the gap in r²SCAN can be too wide, as four were by 15 to 23% in our tests."], "values": {"r²SCAN_gap_without_the_coupling_eV": 3.3, "r²SCAN_gap_with_the_coupling_eV": 3.28, "valence_top_at": "Γ", "conduction_bottom_at": "zone-boundary point k = (0, 0, 1)", "valence_spin_splitting_meV": 0, "valence_spin_splitting_coefficient_α_eV_Å": "under 0.05", "conduction_spin_splitting_meV": 0, "conduction_spin_splitting_coefficient_α_eV_Å": "under 0.05"}, "structure": {"cell": {"a": 5.95, "c": 8.766}, "sites": [["Rb", "4b", 0, 0.5, 0], ["V", "2a", 0, 0, 0.2395], ["O", "2a", 0, 0, 0.0555], ["F", "2a", 0, 0, 0.4647], ["F", "8c", 0.2171, 0.2171, 0.2604]], "relaxed_in": "r²SCAN", "starting_structure": "a calculated one from the Alexandria database"}, "ground_state": {"method": "r²SCAN", "program": "dft", "energy_above_hull_meV_per_atom": 0, "magnetic_order": "none"}, "notes_on_the_results": {"notes": ["Without the coupling, neither edge is a threefold level that lies clear of the other bands, so no split-off energy is given.", "Spins at the valence edge: the band's two branches lie within 1 meV of each other. Near Γ they have no splitting that is linear in k, or one with a coefficient under 0.05 eV Å.", "Spins at the conduction edge: the band's two branches lie within 1 meV of each other. Near the zone-boundary point k = (0, 0, 1) they have no splitting that is linear in k, or one with a coefficient under 0.05 eV Å."]}, "run_times": {"this_property": ["r²SCAN+SOC single point with band energies (9 atoms, 75 k-points, with a search for the band edges over many further k-points): 21 s on 16 vCPUs (Intel Xeon)."]}}